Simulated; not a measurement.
{"formula": "Ca4LaY3Se8", "space_group": "R-3m", "property": "orbital make-up of the electronic states", "method": {"name": "r²SCAN+rVV10, with Löwdin's projections of the states", "program": "our DFT code", "known_error": "In our tests on 61 crystals, our DFT code and VASP agreed within 0.05 eV on a centre and 1 point on a share nine times in ten, but another choice of orbitals often changes a share by 10 to 60% of itself, and typically moves a centre by 0.1 eV, or by 0.3 for an early metal's d and 0.7 for a metal's p."}, "notes": ["Our DFT code projects the states on free atoms' orbitals, made orthogonal by Löwdin's method, and our own script averages over energy, so counts and shares are approximate.", "A shell's centre is the mean energy of the middle 80% of its filled states, over all its element's atoms, and its marks are the means around their 10% and 90% points. Its count includes its share of the bonds, so a formally empty shell has one too.", "Energies are from the Fermi level, and states are counted down to −12 eV, or −17 for La 5d, Y 4d and Se 4p. A shell may have gaps between its marks, so its centre is a mean and needn't be a level. Weight in a distant band can pull a mark far out, and the centre too.", "Densities of states are of both spins, and are converged to about 5%, except beside narrow peaks and in dips. Those at the Fermi level are averaged over about 0.1 eV, so beside a steep edge they take in its tail.", "The rest of the states lies in shells that aren't named, such as most elements' outer s, or in no orbital, as between the atoms. Most metals' empty p shells aren't projected on, so their neighbours' counts and shares take in part of that weight.", "The empty d shell of Ca is projected on for the shares, and not for the counts.", "The d shells of Ca, La and Y are wide enough to take in part of the neighbours' states, so their weight in the filled states and at the Fermi level can be too high.", "The f shell of La is empty in the free atom, so its count is mixed in from other states, and its weight in the filled states and at the Fermi level depends much on the projection.", "These states are calculated without spin–orbit coupling, which would split Se 4p."], "structure": {"cell": {"a": 8.239, "c": 20.473}, "sites": [["Ca", "3a", 0, 0, 0], ["Ca", "9e", 0.5, 0, 0], ["La", "3b", 0, 0, 0.5], ["Y", "9d", 0.5, 0, 0.5], ["Se", "6c", 0, 0, 0.2486], ["Se", "18h", 0.1622, 0.8378, 0.0826]], "relaxed_in": "r²SCAN+rVV10", "starting_structure": "a calculated one from the Alexandria database"}, "values": {"filled_shells": {"La 5d": {"electrons_per_atom": 2.3, "centre_eV": null, "lower_mark_eV": null, "upper_mark_eV": -0.2}, "La 4f": {"electrons_per_atom": 0.2, "centre_eV": -3.03, "lower_mark_eV": -5.0, "upper_mark_eV": -0.1}, "Y 4d": {"electrons_per_atom": 2.1, "centre_eV": null, "lower_mark_eV": null, "upper_mark_eV": -0.2}, "Se 4p": {"electrons_per_atom": 4.9, "centre_eV": -4.71, "lower_mark_eV": -5.8, "upper_mark_eV": -3.8}}, "states_at_the_fermi_level_per_eV_per_atom": 0.4, "mean_states_per_eV_per_atom_in_ranges_from_the_fermi_level": {"−1.5 to 0 eV": 0.17, "−0.3 to 0 eV": 0.36, "0 to 0.3 eV": 0.36, "0 to 1.5 eV": 0.65}, "shares_at_the_fermi_level_percent": {"Y 4d": 49, "Ca 3d": 18, "La 5d": 16, "Se 4p": 8, "La 4f": 3, "the rest": 6}, "states_at_the_fermi_level_per_eV_per_atom_of_its_element": {"Ca 3d": 0.28, "La 5d": 1.0, "La 4f": 0.17, "Y 4d": 1.05, "Se 4p": 0.066}}, "ground_state": {"method": "r²SCAN+rVV10", "program": "our DFT code", "energy_above_hull_meV_per_atom": 34, "magnetic_order": "none"}, "notes_on_the_results": {"notes": ["Part of La 5d lies far down, among the s bands, which pull its lower mark down to −11.2 eV, and can pull its centre too, which comes out at −3.92 eV, so neither is given as a value.", "Part of Y 4d lies far down, among the s bands, which pull its lower mark down to −10.8 eV, and can pull its centre too, which comes out at −3.81 eV, so neither is given as a value.", "Within 1.5 eV of the Fermi level the density of states, per eV and atom and averaged over about 0.1 eV, is highest (1.63) at the upper end of that range. Unaveraged, it is under 0.002, as in a gap or a very light band, from about −3.06 to −1.31 eV."]}, "run_times": {"this_property": ["Our DFT code, r²SCAN+rVV10 single point with density of states, 2 runs (16 atoms, 6×6×6 k-mesh, 10×10×10 k-mesh for the density of states): 53 to 61 s each on 16 vCPUs.", "Of these, the runs added for the analysis of the shells (methods run: r²SCAN+rVV10) used 14 vCPU-minutes.", "Of these, the runs added for the analysis of the Fermi level (methods run: r²SCAN+rVV10) used 16 vCPU-minutes.", "A calculation may also rest on runs that weren't added for it."]}}